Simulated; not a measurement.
{"formula": "Ca3(BO3)P", "space_group": "P6_3/mmc", "property": "Seebeck coefficient against doping and temperature", "of": {"carriers": "electrons"}, "method": {"name": "Boltzmann equation at a constant relaxation time, on HSE06's bands with spin–orbit coupling", "program": "The DFT code and BoltzTraP2 26.3.1", "known_error": "In our only tests with gaps over 1 eV in r²SCAN, on three oxides and TiCoSb, whose gaps reach 2.2 eV, it fell short of all 14 measured coefficients, typically by a third. Our tests had bands that were fitted to HSE06's levels at fewer k-points. Our checks add no k-points between the lines that a note describes, so a value can occasionally be off by several times what they show, above all where many bands cross near an edge, as in a supercell."}, "notes": ["Each mass is that of one parabolic band with as many electrons and the same conductivity or Seebeck coefficient.", "The values without an axis are for grains of all orientations side by side.", "While one sign of carrier conducts, the coefficient depends on how the relaxation time changes with energy, and not on its length. The second set of values has scattering in proportion to the density of states, which in doped crystals missed measurements by more, nearly always falling short, and sometimes had the wrong sign.", "Doping only moves the Fermi level in the static crystal's bands, which is crude at 10²¹ per cm³. Phonon drag and polarons are left out, and whether the crystal can be so doped or so heated isn't calculated.", "The remaining notes are on the crystal's structure and ground state.", "The gap in r²SCAN is typically 20 to 30% too narrow, by our tests."], "caution": "Some of these results are doubtful; see the notes after them.", "values": {"net_doping_per_cm3": [1e+18, 1e+19, 1e+20, 1e+21], "seebeck_coefficient_microvolt_per_K": {"300 K": [-356, -175, -102, -61], "600 K": [-524, -336, -203, -111], "900 K": [-654, -459, -284, -146]}, "seebeck_coefficient_with_scattering_by_density_of_states_microvolt_per_K": {"300 K": [-302, -121, 23, -11], "600 K": [-403, -210, -44, 6], "900 K": [-491, -294, -112, -2]}, "seebeck_coefficient_by_axis_microvolt_per_K": {"a": {"300 K": [-356, -175, -105, -64], "600 K": [-528, -340, -208, -116], "900 K": [-660, -465, -290, -150]}, "c": {"300 K": [-355, -173, -91, -46], "600 K": [-506, -316, -178, -83], "900 K": [-622, -427, -252, -120]}}, "conductivity_over_relaxation_time_1e18_per_ohm_m_s": {"300 K": [0.085, 0.82, 6.2, 36], "600 K": [0.063, 0.62, 5.0, 34], "900 K": [0.044, 0.44, 4.0, 30]}, "conductivity_over_relaxation_time_by_axis_1e18_per_ohm_m_s": {"a": {"300 K": [0.1, 1.0, 7.6, 47], "600 K": [0.078, 0.76, 6.3, 44], "900 K": [0.056, 0.55, 5.1, 39]}, "c": {"300 K": [0.048, 0.46, 3.3, 15], "600 K": [0.034, 0.33, 2.5, 13], "900 K": [0.021, 0.21, 1.8, 11]}}, "fermi_level_above_the_conduction_band_bottom_eV": {"300 K": [-0.04, 0.03, 0.17, 0.32], "600 K": [-0.16, -0.03, 0.11, 0.3], "900 K": [-0.33, -0.15, 0.03, 0.26]}, "conductivity_mass_in_electron_masses": {"300 K": [0.33, 0.34, 0.46, 0.78], "600 K": [0.44, 0.46, 0.56, 0.84], "900 K": [0.64, 0.65, 0.71, 0.95]}, "seebeck_mass_in_electron_masses": {"300 K": [0.34, 0.36, 0.8, 2.1], "600 K": [0.63, 0.68, 1.1, 2.0], "900 K": [1.2, 1.2, 1.4, 2.0]}, "highest_power_factor_over_relaxation_time_1e10_W_per_m_K2_s": {"300 K": 14, "600 K": 41, "900 K": 63}, "doping_at_that_power_factor_per_cm3": {"300 K": 8e+20, "600 K": 1e+21, "900 K": 1e+21}, "seebeck_coefficient_at_that_power_factor_microvolt_per_K": {"300 K": -66, "600 K": -111, "900 K": -146}, "with_a_coefficient_of_at_least_100_microvolt_per_K": {"highest_power_factor_over_relaxation_time_1e10_W_per_m_K2_s": {"300 K": 9.8}, "doping_at_that_power_factor_per_cm3": {"300 K": 2e+20}, "seebeck_coefficient_at_that_power_factor_microvolt_per_K": {"300 K": -100}}, "gap_of_these_bands_eV": 3.28}, "structure": {"cell": {"a": 5.052, "c": 11.87}, "sites": [["Ca", "2b", 0, 0, 0.25], ["Ca", "4f", "1/3", "2/3", 0.6029], ["B", "2c", "1/3", "2/3", 0.25], ["P", "2a", 0, 0, 0], ["O", "6h", 0.4895, 0.979, 0.25]], "relaxed_in": "r²SCAN", "starting_structure": "a calculated one, made by putting other elements into a structure from the Materials Project or the Crystallography Open Database and relaxing it with the learned potential PET-OMat"}, "ground_state": {"method": "r²SCAN", "program": "dft", "energy_above_hull_meV_per_atom": 0, "magnetic_order": "none"}, "notes_on_the_results": {"notes": ["HSE06's levels were calculated at every k-point. A rough fit to them, from r²SCAN's bands, served only to choose the first of those k-points.", "The bands have a gap of 3.28 eV, against a gap of 2.98 eV in r²SCAN with spin–orbit coupling.", "Within 0.3 eV of their bottom, the conduction bands have minima at Γ (one valley) and at M (3 valleys, 0.18 eV higher). Valleys with a barrier of under 15 meV between them count as one. Where two bands cross, the interpolation can make the crossing look like a valley.", "The sums count the calculated bands' states within 1.2 eV of the band edges, with BoltzTraP2's limit on the Fermi function's argument (fd._FD_XMAX) set to 60. For the second set, our script finds the mean squared velocity at each energy in bins of 0.005 meV, on up to eight randomly shifted k-meshes.", "BoltzTraP2 interpolated the bands from 279 k-points that symmetry leaves distinct, and misses further points near the edges by about 1 meV. The crystal's lattice planes lie up to 11.9 Å apart, so each k-point near a band edge was put on a line of 16 across the zone, at right angles to those planes. As a check, the sums were repeated with lines of half as many, and with a Fourier series that is smoother from one line to the next, each time with other random shifts. That changes the given tables of Seebeck coefficients and conductivities by 4% or less, with a coefficient's size taken as at least 86 μV/K and at most 500.", "The highest power factor is sought among the dopings of 10¹⁷ to 10²¹ per cm³ that give the coefficient the carriers' own sign, and leave the Fermi level within 0.5 eV of the gap. At 600 and 900 K it is still rising at one of those limits. At 300 K its coefficient is under 100 μV/K in size, so the carriers' own conduction of heat would leave a poor thermoelectric."]}, "run_times": {"this_property": ["r²SCAN+SOC single point with band energies, 7 runs (16 atoms, 50 k-points): from 6 s (bands at 8 k-points) to 21 s (bands at 30 k-points) on 16 vCPUs, summing to 99 s.", "Gaussian-process model of a hybrid's correction to the bands, 5 runs: 1 to 3 s each on 4 vCPUs (AMD EPYC), summing to 10 s.", "HSE06+SOC single point with band energies, 5 runs (16 atoms, 32 k-points, light settings): from 1.8 min (bands at 12 k-points) to 4.5 min (bands at 9 k-points) on 16 vCPUs, summing to 16 min.", "HSE06+SOC single point with band energies, 5 runs (16 atoms, 32 k-points, light settings): from 7.7 min (bands at 55 k-points) to 19 min (bands at 79 k-points) on 16 vCPUs (Intel Xeon), summing to 65 min.", "BoltzTraP2, band interpolation and Boltzmann transport, 3 runs (16 atoms, 12 bands): from 16 s to 18 s (both of those: 279 irreducible k-points) on 4 vCPUs (Intel Xeon), summing to 51 s.", "BoltzTraP2, band interpolation and search for valleys (16 atoms, 12 bands, 111 irreducible k-points): 3 s on 4 vCPUs (Intel Xeon).", "Together these used 22 vCPU-hours."]}}